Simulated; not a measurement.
{"formula": "ErAlGe", "space_group": "Cmcm", "property": "Seebeck coefficient against doping and temperature", "of": {"carriers": "electrons"}, "method": {"name": "Boltzmann equation at a constant relaxation time, on r²SCAN's bands with spin–orbit coupling", "program": "VASP 6.6.1 and BoltzTraP2 26.3.1", "known_error": "In our tests on six undoped semimetals at 300 K, it had the wrong sign in four, and missed the measured coefficients by 9 to 177 μV/K. In later tests with our DFT code on ScAs and WSi₂, whose bands overlap by over 1 eV, it had the right signs, and missed their small coefficients by up to 7 μV/K. Our only test on a doped crystal whose bands overlap by over 0.1 eV in r²SCAN was Cu₃SbSe₄, which is really a semiconductor, and there it missed measured coefficients by up to 340 μV/K."}, "notes": ["The bands are VASP's, with its own PAW files, since our DFT code can't give spin–orbit coupling with the PAW files that we made to hold 4f in the core. So their gap without the coupling can differ from the ground state's.", "Each mass is that of one parabolic band with as many electrons and the same conductivity or Seebeck coefficient. Those are of the electrons alone, and count the undoped crystal's own among them.", "The values without an axis are for grains of all orientations side by side.", "While one sign of carrier conducts, the coefficient depends on how the relaxation time changes with energy, and not on its length. The second set of values has scattering in proportion to the density of states, which in doped crystals missed measurements by more, nearly always falling short, and sometimes had the wrong sign. Among undoped semimetals it had the measured sign in CoSi, NbP, NbAs, TaAs and ScAs, but on r²SCAN's bands not in Fe₂VAl.", "Doping only moves the Fermi level in the static crystal's bands, which is crude at 10²¹ per cm³. Phonon drag and polarons are left out, and whether the crystal can be so doped or so heated isn't calculated.", "The remaining notes are on the crystal's structure and ground state.", "Er is calculated as trivalent, with its 4f electrons held in the core, so their moment and levels are left out. Its PAW file is pslibrary's, regenerated with an added f projector that was set by agreement with VASP."], "caution": "Some of these results are doubtful; see the notes after them.", "structure": {"cell": {"a": 4.01, "b": 10.333, "c": 5.695}, "sites": [["Er", "4c", 0, 0.3104, 0.25], ["Al", "4a", 0, 0, 0], ["Ge", "4c", 0, 0.6071, 0.25]], "relaxed_in": "r²SCAN", "starting_structure": "a calculated one from the Materials Project"}, "values": {"net_doping_per_cm3": [1e+18, 1e+19, 1e+20, 1e+21], "seebeck_coefficient_microvolt_per_K": {"300 K": [7, 7, 7, 5], "600 K": [11, 11, 11, 9], "900 K": [14, 14, 14, 12]}, "seebeck_coefficient_with_scattering_by_density_of_states_microvolt_per_K": {"300 K": [-1, -1, -2, -2], "600 K": [0, 0, 0, -1], "900 K": [0, 0, 0, 0]}, "seebeck_coefficient_by_axis_microvolt_per_K": {"a": {"300 K": [13, 13, 13, 8], "600 K": [21, 21, 21, 17], "900 K": [26, 26, 26, 23]}, "b": {"300 K": [6, 6, 6, 8], "600 K": [11, 11, 12, 15], "900 K": [15, 16, 16, 20]}, "c": {"300 K": [0, 0, 0, -1], "600 K": [-1, -1, -1, -3], "900 K": [-3, -3, -3, -5]}}, "conductivity_over_relaxation_time_1e18_per_ohm_m_s": {"300 K": [360, 360, 360, 340], "600 K": [360, 360, 360, 340], "900 K": [360, 360, 360, 340]}, "conductivity_over_relaxation_time_by_axis_1e18_per_ohm_m_s": {"a": {"300 K": [470, 470, 460, 420], "600 K": [480, 480, 470, 430], "900 K": [480, 480, 480, 440]}, "b": {"300 K": [240, 240, 240, 220], "600 K": [240, 240, 240, 220], "900 K": [230, 230, 230, 220]}, "c": {"300 K": [370, 370, 370, 370], "600 K": [370, 370, 370, 370], "900 K": [370, 370, 370, 370]}}, "undoped_seebeck_coefficient_microvolt_per_K": {"300 K": 7, "600 K": 11, "900 K": 14}, "undoped_seebeck_coefficient_with_scattering_by_density_of_states_microvolt_per_K": {"300 K": -1, "600 K": 0, "900 K": 0}, "undoped_seebeck_coefficient_by_axis_microvolt_per_K": {"a": {"300 K": 13, "600 K": 21, "900 K": 26}, "b": {"300 K": 6, "600 K": 11, "900 K": 15}, "c": {"300 K": 0, "600 K": -1, "900 K": -3}}, "undoped_conductivity_over_relaxation_time_1e18_per_ohm_m_s": {"300 K": 360, "600 K": 360, "900 K": 360}, "undoped_conductivity_over_relaxation_time_by_axis_1e18_per_ohm_m_s": {"a": {"300 K": 470, "600 K": 480, "900 K": 480}, "b": {"300 K": 240, "600 K": 240, "900 K": 230}, "c": {"300 K": 370, "600 K": 370, "900 K": 370}}, "undoped_carriers_of_each_sign_per_cm3": {"300 K": 3e+21, "600 K": 3.1e+21, "900 K": 3.1e+21}, "fermi_level_above_the_conduction_band_bottom_eV": {"300 K": [0.75, 0.75, 0.76, 0.83], "600 K": [0.76, 0.76, 0.76, 0.84], "900 K": [0.76, 0.76, 0.77, 0.84]}, "conductivity_mass_in_electron_masses": {"300 K": [0.46, 0.46, 0.46, 0.5], "600 K": [0.46, 0.46, 0.47, 0.5], "900 K": [0.47, 0.47, 0.47, 0.51]}, "seebeck_mass_in_electron_masses": {"300 K": [0.3, 0.3, 0.3, 0.35], "600 K": [0.33, 0.33, 0.33, 0.34], "900 K": [0.36, 0.36, 0.36, 0.37]}, "overlap_of_these_bands_eV": 1.88}, "ground_state": {"method": "r²SCAN", "program": "our DFT code", "energy_above_hull_meV_per_atom": 0, "magnetic_order_without_4f_moments": "none"}, "notes_on_the_results": {"notes": ["The undoped crystal's own electrons and holes change the coefficient by 10 μV/K or more up to 10²¹ per cm³ at 300 K, up to 10²¹ at 600 K and up to 10²¹ at 900 K, and the second set's often at heavier doping and lower temperature too. Those values, of which some even have their sign reversed, hang on the overlap, and on giving electrons and holes the same relaxation time. r²SCAN can close a real gap.", "The bands have an overlap of 1.88 eV, against an overlap of 1.82 eV without spin–orbit coupling. A narrow gap or an overlap can change much with the method, and these results with it. The 4f electrons of Er are held in the core. That leaves out their moments, which would scatter the carriers, and their levels, which may lie in the gap and trap them.", "Within 0.3 eV of their bottom, the conduction bands have minima at a point near k = (0.44, 0.21, 0.17) (8 valleys) and at a point near k = (0.55, 0.01, 0.29) (4 valleys, 0.06 eV higher). Here k is in the reciprocal axes of the conventional cell. Valleys with a barrier of under 15 meV between them count as one.", "BoltzTraP2 interpolated the bands from 846 k-points that symmetry leaves distinct, and misses further points in and around the overlap by about 10 meV.", "If the real crystal has a gap, even HSE06 may leave it too narrow or closed, since the structure was relaxed without one, which can move the bonds that set it.", "The undoped values hang on the overlap, and the coefficient above all on the assumption that electrons and holes have the same relaxation time. At 300 K the two sets disagree even in its sign, so the bands alone don't settle it.", "No doping that was calculated gives the coefficient the carriers' own sign, so they have no power factor."]}, "run_times": {"this_property": ["VASP, r²SCAN single point, 2 runs (6 atoms): 28 s (48 k-points, light settings) and 3.5 min (384 k-points) on 4 vCPUs (AMD EPYC).", "VASP, r²SCAN single point with band energies (6 atoms, 384 k-points, bands at 190 k-points): 2.2 min on 16 vCPUs (AMD EPYC).", "VASP, r²SCAN+SOC single point with band energies, 4 runs (6 atoms, 400 k-points): from 15 min (bands at 70 k-points) to 31 min (bands at 288 k-points) on 16 vCPUs, summing to 96 min.", "BoltzTraP2, band interpolation and Boltzmann transport (6 atoms, 18 bands, 846 irreducible k-points): 49 s on 4 vCPUs (AMD EPYC).", "BoltzTraP2, band interpolation and search for valleys (6 atoms, 18 bands, 846 irreducible k-points): 34 s on 4 vCPUs (AMD EPYC).", "Together these used 27 vCPU-hours."]}}